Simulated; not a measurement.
{"formula": "VCoPt", "space_group": "Cmcm", "property": "Bader charges", "method": {"name": "r²SCAN, with Bader's analysis of the density", "program": "our DFT code", "known_error": "In our tests on over 100 crystals, our DFT code's and VASP's mean charges of an element differed by 0.01 e in the median, and by about 0.3 e at most, in perchlorates, where our DFT code's match a calculation with all the electrons."}, "notes": ["A Bader charge is not an oxidation state: in a salt it's usually smaller, and in an alloy it also counts how the atoms share the space.", "Our own script averages the atoms' charges, and gives any maximum of the density on a bond between two like atoms of a non-metal or metalloid to those atoms.", "Electrons between the atoms, as in an electride, count as an atom's unless the density has a maximum there.", "The values leave out spin–orbit coupling.", "The remaining notes are on the crystal's structure and ground state.", "r²SCAN puts the magnetic metals Cr, Fe and Co too low in energy beside many of their compounds, so one that has been made can seem unstable, most of all where that element is among its competing phases.", "r²SCAN can give a metal moments that are too large, or that the real one lacks, and can choose the wrong order."], "structure": {"cell": {"a": 3.679, "b": 11.167, "c": 3.848}, "sites": [["V", "4c", 0, 0.0996, 0.25], ["Co", "4c", 0, 0.748, 0.25], ["Pt", "4c", 0, 0.4142, 0.25]], "relaxed_in": "r²SCAN", "starting_structure": "a calculated one from the Alexandria database"}, "values": {"mean_charges_e": {"V": 1.19, "Co": -0.04, "Pt": -1.15}, "mean_basin_volumes_Å3": {"V": 9.5, "Co": 11.4, "Pt": 18.6}}, "ground_state": {"method": "r²SCAN", "program": "our DFT code", "energy_above_hull_meV_per_atom": 117, "magnetic_order": "antiferromagnetic"}, "run_times": {"this_property": ["Our DFT code, r²SCAN single point with Bader charges (12 atoms, 672 k-points, spin-polarised): 90 s on 16 vCPUs (AMD EPYC)."]}}